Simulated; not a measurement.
{"formula": "K2GeTe4", "space_group": "P2_1/c", "property": "relaxed structure and formation energy", "method": {"name": "r²SCAN+rVV10", "program": "dft", "known_error": "On compounds with a large volume per atom in our tests, it missed measured formation enthalpies by 0.06 eV per atom and volumes by 1.7% on average. Its competing phases and elements may have used any of our builds. Put on one zero, their energies agreed within 0.13 meV per atom in nine of ten, but about one magnetic run in fifty ended in another state."}, "notes": ["The values with spin–orbit coupling rest on a further run, with no atom moved. All the others leave it out.", "The hull is built from a list of measured and predicted phases of these elements, in the same method. Most of those were relaxed by a learned potential and then loosely by DFT, which in a few left the potential's cell as it was.", "A label such as K1 counts that element's sites, in the structure's order.", "The formation energy is relative to bcc K, diamond Ge and trigonal Te.", "The gap in r²SCAN+rVV10 is typically 20 to 30% too narrow, by our tests."], "caution": "Some of these results are doubtful; see the notes after them.", "structure": {"cell": {"a": 12.653, "b": 8.472, "c": 9.876, "beta": 103.97}, "sites": [["K", "4e", 0.0456, 0.0615, 0.2102], ["K", "4e", 0.349, 0.0702, 0.6897], ["Ge", "4e", 0.2562, 0.6355, 0.5348], ["Te", "4e", 0.1145, 0.6557, 0.031], ["Te", "4e", 0.2027, 0.1452, 0.9517], ["Te", "4e", 0.3493, 0.5204, 0.7811], ["Te", "4e", 0.4314, 0.7313, 0.4546]], "relaxed_in": "r²SCAN+rVV10", "before_relaxation": {"source": "a measured one from the Crystallography Open Database", "space_group": "P2_1/c", "cell": {"a": 12.703, "b": 8.68, "c": 9.829, "beta": 104.8}, "sites": [["K", "4e", 0.0459, 0.0639, 0.2171], ["K", "4e", 0.3457, 0.0797, 0.6906], ["Ge", "4e", 0.259, 0.6314, 0.5413], ["Te", "4e", 0.1198, 0.6617, 0.0335], ["Te", "4e", 0.2007, 0.1399, 0.9569], ["Te", "4e", 0.3559, 0.531, 0.7947], ["Te", "4e", 0.4313, 0.7157, 0.4558]]}}, "values": {"formation_energy_eV_per_atom": -0.654, "energy_above_hull_meV_per_atom": 5, "cohesive_energy_eV_per_atom": 2.93, "band_gap_eV": 1.27, "gap_is_direct": false, "least_direct_gap_eV": 1.39, "density_g_per_cm3": 4.28, "volume_Å3_per_atom": 36.69, "magnetic_order": "none", "formation_energy_with_spin_orbit_eV_per_atom": -0.652, "band_gap_with_spin_orbit_eV": 1.23, "least_direct_gap_with_spin_orbit_eV": 1.3, "dimensions_of_bonding": 3, "is_polar": false, "nearest_neighbours_Å": {"Ge–Te": 2.51, "K–Te": 3.56}, "neighbours": {"K1": "8 Te at 3.58 to 4.06 Å and 2 Ge at 3.89 and 4.05 Å", "K2": "10 Te at 3.56 to 4.15 Å and 1 Ge at 4.05 Å [1 more Te at 4.74 Å]", "Ge": "4 Te at 2.51 to 2.65 Å [GeTe₄, with angles of 89 to 121°]", "Te1 and Te2": "1 Ge at 2.51 to 2.55 Å and 5 K at 3.56 to 4.06 Å", "Te3 and Te4": "1 Ge at 2.62 to 2.65 Å, 1 Te at 2.75 Å (Ge–Te–Te 102 to 108°) and 4 K at 3.62 to 4.15 Å"}, "lowest_mixture_of_other_formulas": [{"formula": "K2GeTe5", "space_group": "I4/mcm", "share_of_atoms": 0.571, "formation_energy_eV_per_atom": -0.584, "structure_is_by_analogy": true}, {"formula": "K2GeTe3", "space_group": "Cmce", "share_of_atoms": 0.429, "formation_energy_eV_per_atom": -0.757, "structure_is_by_analogy": true}], "energy_above_that_mixture_meV_per_atom": 5}, "measured": ["Measured at an unlisted temperature: a = 12.703 Å, b = 8.680 Å, c = 9.829 Å and β = 104.80° (Eisenmann et al., Materials Research Bulletin 19, 293, 1984; COD 1536640). The relaxed volume is 1.9% smaller. In the measured cell, the relaxed fractional coordinates put every atom within 0.17 Å of its measured place.", "Measured on K2GeTe4 (monoclinic): density 4.23 g/cm³ (directly measured).", "Measured on K2GeTe4 (monoclinic): density 4.19 g/cm³ (X-ray density from lattice parameters).", "Measured: volume 37.42 Å³/atom (diffraction)."], "notes_on_the_results": {"notes": ["DFT reaches this structure both by itself and after a learned potential has taken the relaxation's first steps. No distortion of lower symmetry was looked for, except any that an order of spins or orbitals brings, so the crystal may be unstable against one.", "Learned potentials relaxed some other structures of this formula and put them higher, and DFT didn't calculate them, so one may still be lower. The nearest is in space group Pnma, and is estimated to lie about 5 meV per atom higher.", "The relaxed crystal is itself among the listed phases, one from the Materials Project, and the Materials Project or the COD lists a sample in its space group.", "No moments survive from a start with parallel spins.", "The band gap is indirect, from a point near k = (0.2, 0.25, 0.11) to a point near k = (0.23, 0, 0.43). At their nearest, the two edges' k-points lie 0.28 Å⁻¹ apart. The least direct gap lies at a point near k = (0.19, 0, −0.53). Here k is in the reciprocal axes of the conventional cell."]}, "run_times": {"relaxation_and_ground_state": ["r²SCAN+rVV10 single point, 2 runs (28 atoms): 24 s (8 k-points) and 47 s (12 k-points, spin-polarised) on 4 vCPUs (Intel Xeon 6975P-C).", "r²SCAN+rVV10 single point (28 atoms, 12 k-points, spin-polarised): 13 s on 16 vCPUs (AMD EPYC).", "r²SCAN+rVV10 relaxation, 2 runs (28 atoms): 16 s (36 k-points, 2 steps) and 36 s (12 k-points, 10 steps) on 16 vCPUs (AMD EPYC).", "r²SCAN+rVV10 relaxation (28 atoms, 8 k-points, 7 steps): 37 s on 4 vCPUs (AMD EPYC 9R45).", "r²SCAN+rVV10 single point with band energies (28 atoms, 12 k-points, bands at 51 k-points): 4 s on one H100 GPU.", "r²SCAN+rVV10 single point with band energies, 2 runs (28 atoms, 12 k-points): 32 s (bands at 47 k-points) and 58 s (bands at 55 k-points) on 16 vCPUs.", "r²SCAN+rVV10 single point with band energies, 2 runs (28 atoms, 12 k-points, bands at 10 k-points): 32 to 43 s each on 4 vCPUs (Intel Xeon).", "r²SCAN+rVV10+SOC single point with band energies (28 atoms, 8 k-points, bands at 14 k-points): 51 s on 16 vCPUs (AMD EPYC).", "Together these used 67 vCPU-minutes and 4 s of an H100."]}}